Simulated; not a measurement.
{"title": "Later ligand exchange, on hydroxylated monoclinic HfO₂(-111), with 2.3 terminal OH and 2.3 bridging OH per nm²: first ZnEt₂ binds at O–H and loses Et as C₂H₆; and in this step the grafted group loses Et as C₂H₆ to another O–H", "sort": "later ligand exchange", "process": "Steps of this sort occur in a precursor's half-cycle of atomic layer deposition. These molecules and this surface are one of many combinations that were calculated for comparison, and need not be a working process.", "equation": "O–H* + O–ZnEt* → (O)₂Zn* + C₂H₆", "notation": "A star marks what is bound to the surface. The atoms before a grafted atom count the surface's hydrogens that its ligands have taken, and it may be bonded to more. Et is ethyl.", "surface": "hydroxylated monoclinic HfO₂(-111), with 2.3 terminal OH and 2.3 bridging OH per nm², carrying the product of O–H* + ZnEt₂ → O–ZnEt* + C₂H₆. Its Zn atom is bonded to one O and one OH of the face's own", "molecules": ["ZnEt₂, diethylzinc (DEZ)", "C₂H₆, ethane"], "series": [{"series": "on several surfaces: first ZnEt₂ binds at X–H and loses Et as C₂H₆; and in this step the grafted group loses Et as C₂H₆ to another X–H", "what_changes": "the surface", "here": "hydroxylated monoclinic HfO₂(-111), with 2.3 terminal OH and 2.3 bridging OH per nm²"}, {"series": "on hydroxylated monoclinic HfO₂(-111), with 2.3 terminal OH and 2.3 bridging OH per nm²: ZnEt₂ loses one Et after another, the first as it arrives from the gas", "what_changes": "the number of ligands already lost", "here": 1}], "method": {"slab": "The slab was cut from the bulk crystal, with 3 trilayers, of which the lowest is held. Water was split on it, at places that were sought with the learned potential PET-MAD and ranked in r²SCAN+rVV10. Its back has the same ending, which is held too. The cell has r²SCAN+rVV10's own lattice constants. A terminal OH can lean over to bridge two Hf at almost no change of energy, so an adsorbate can move it. On the like face of ZrO₂ every OH is bridging. For this record DFT relaxed all but the 45 held atoms of the slab's 133 (Hf₃₆ZnC₂H₁₆O₇₈), in a periodic cell of 11.87 by 12.09 Å at 114° (1.31 nm²) that is 27.5 Å high.", "dft": "Plane-wave PAW DFT in our DFT code, with a cutoff of 540 eV (around which the plane waves fade out), the Γ point alone, Gaussian smearing of 0.01 eV and a dipole correction. Each gas is one molecule in a box, at the same cutoff. Structures were converged on r²SCAN+rVV10's own forces, to 0.03 eV/Å unless a doubt says otherwise, by our optimiser, in which a learned potential only chooses the next point. Each energy is then a single point with a search for lower electronic states, magnetic ones included. The values in HSE06-D3(BJ), rev-vdW-DF2, RPBE and ωB97M-V are such single points on r²SCAN+rVV10's structures, and not those methods' own minima or saddles. RPBE has no dispersion term, so can put a state that dispersion binds, as it does a large adsorbed molecule, far too high.", "search": "Paths were searched with the potential PET-MAD (PET-MAD-S 1.6, learned from r²SCAN without spin), with D3(BJ) added. From 1 choice of reacting atoms it relaxed 224 poses with the bonds half made, tried to climb from 32 of them to saddles, and drove the bonds from 20 other starts, and found 52 paths, repeats included. A second learned potential made 138 further searches for saddles. The path that is given began as the second potential's proposal. 5 of the lowest paths were then tried in DFT. The record gives one that runs downhill from the gas if there is one, and otherwise the lowest, preferring those without side reactions. Each saddle has a negative curvature in DFT, and was followed down on both sides. A lower path, or another reaction altogether, may exist.", "zero_point_terms": "They are harmonic, from the vibrations of 12 atoms at and around the reacting bonds, with all the others held. Each is for r²SCAN+rVV10's own states, and needn't suit a method whose value is between others.", "warnings": "The optimiser's points go through the program's interface for dynamics, which can warn of a trajectory's energy whenever the search jumps to an unrelated structure. A real change of electronic state at a given structure shows against its single point, and is then listed as a doubt."}, "known_errors": ["This sort of step missed our check against measurements. Against 4 measured apparent activation energies, of silanes with silica's OH and of water with Al–CH₃, with zero-point terms added, r²SCAN+rVV10 was off by 0.27 eV on average (31% of their mean size), and too low in 2. On the same structures the error was 0.26 eV (30%) in HSE06-D3(BJ), 0.28 eV (33%) in rev-vdW-DF2, 0.48 eV (56%) in RPBE. Of 5 differences over 0.3 eV between those cases, r²SCAN+rVV10 had the right sign in 3, and was off by 0.45 eV (55%) on average. One reference was measured in supercritical CO₂, and one is our slope through two measured rates. No barrier of a metal precursor, or on a nitride, was checked. As a rough test of energies, one molecule's ligand exchanges in r²SCAN+rVV10 released this share of a whole cycle's measured heat, which includes the film's condensation: 72% for Al₂O₃.", "In 97 random steps of this kind, searched with one potential, a second search with twice the tries found a path more than 0.1 eV lower, or one with no barrier, in 16, where barriers averaged 0.9 eV. Three slower ones hadn't ended, and neither search can find a mechanism that wasn't among its routes.", "On our structures, mostly of non-metals, VASP's single points repeated 133 of r²SCAN+rVV10's barriers to 0.008 eV on average (1% of their mean size), and 159 reaction energies to 0.012 eV (1%). A finer k-mesh moved such values by under 0.01 eV on average (under 1%), and by 0.17 eV at most.", "Energies are electronic ones, extrapolated to no smearing, with no zero-point, thermal or entropy terms and no spin–orbit coupling. They hold for this slab and coverage, and the slab's size wasn't varied for this case."], "reacting_bonds": {"site_and_mechanism": "at an OH bonded to one Hf and one Zn, with that group's own hydrogen", "bonds_to_form": ["H123–C128"], "bonds_to_break": ["O120–H123", "Zn126–C128"]}, "outcome": "One saddle was found on the path.", "values": [{"quantity": "barrier", "definition": "The energy of the saddle less that of the surface before the step.", "eV": {"r²SCAN+rVV10": 1.72, "HSE06-D3(BJ)": 1.81, "rev-vdW-DF2": 1.73, "RPBE": 1.84, "ωB97M-V": 1.95}, "agreement": "The slab's 4 methods with dispersion span 0.23 eV, or 13% of r²SCAN+rVV10's value.", "zero_point_term_to_add_eV": {"r²SCAN+rVV10": -0.13}}, {"quantity": "reverse barrier", "definition": "The energy of the saddle less that of the path's end.", "eV": {"r²SCAN+rVV10": 0.92, "HSE06-D3(BJ)": 0.93, "rev-vdW-DF2": 0.9, "RPBE": 1.19, "ωB97M-V": 0.99}, "agreement": "The slab's 4 methods with dispersion span 0.09 eV, or 10% of r²SCAN+rVV10's value.", "zero_point_term_to_add_eV": {"r²SCAN+rVV10": -0.14}}, {"quantity": "reaction energy", "definition": "The energy of the products apart less that of the surface before the step. It's negative where the step releases energy. The surface after was relaxed from this path's end, and may not be in its lowest form.", "eV": {"r²SCAN+rVV10": 1.24, "HSE06-D3(BJ)": 1.31, "rev-vdW-DF2": 1.14, "RPBE": 0.61, "ωB97M-V": 1.37}, "agreement": "The slab's 4 methods with dispersion agree on the sign, and span 0.23 eV, or 19% of r²SCAN+rVV10's value. RPBE, without dispersion, has the same sign as r²SCAN+rVV10.", "zero_point_term_to_add_eV": {"r²SCAN+rVV10": -0.01}}, {"quantity": "reaction energy to the lowest product found", "definition": "The same equation's energy, to the lowest product of a separate search over sites and conformers, which a learned potential proposed and DFT relaxed. No path to that product was calculated. This case's series take this value. Its route or site, before it relaxed: at an OH bonded to one Hf and one Zn, with that group's own hydrogen. In it O120 is bonded to Zn126 and Hf97; Zn126 is bonded to O120 and O115.", "eV": {"r²SCAN+rVV10": 1.15, "HSE06-D3(BJ)": 1.25, "rev-vdW-DF2": 1.0, "RPBE": 0.51, "ωB97M-V": 1.29}, "agreement": "The slab's 4 methods with dispersion agree on the sign, and span 0.29 eV, or 25% of r²SCAN+rVV10's value. RPBE, without dispersion, has the same sign as r²SCAN+rVV10."}, {"quantity": "reaction energy before anything leaves", "definition": "The energy of the path's end less that of the surface before the step.", "eV": {"r²SCAN+rVV10": 0.8, "HSE06-D3(BJ)": 0.88, "rev-vdW-DF2": 0.83, "RPBE": 0.66, "ωB97M-V": 0.96}, "agreement": "The slab's 4 methods with dispersion agree on the sign, and span 0.16 eV, or 20% of r²SCAN+rVV10's value. RPBE, without dispersion, has the same sign as r²SCAN+rVV10.", "zero_point_term_to_add_eV": {"r²SCAN+rVV10": 0.01}}, {"quantity": "desorption energy of what leaves", "definition": "The energy of the products apart less that of the path's end. It includes the surface's relaxation afterwards, and no barrier to it was searched for.", "eV": {"r²SCAN+rVV10": 0.44, "HSE06-D3(BJ)": 0.44, "rev-vdW-DF2": 0.31, "RPBE": -0.05, "ωB97M-V": 0.41}, "agreement": "The slab's 4 methods with dispersion agree on the sign, and span 0.13 eV, or 30% of r²SCAN+rVV10's value. RPBE, without dispersion, has the opposite sign to r²SCAN+rVV10.", "zero_point_term_to_add_eV": {"r²SCAN+rVV10": -0.03}}], "rate_constants": {"about": "log₁₀ of rates in s⁻¹ over one saddle at one site, by harmonic transition-state theory. Each takes its method's energies, and r²SCAN+rVV10's quantum vibrations of the atoms that the zero-point terms cover, with those under 50 cm⁻¹ raised to that. The spread is that of the methods with dispersion. It isn't the whole error, since tunnelling, other paths, anharmonic motion and the other atoms' entropy are left out. None is given where a barrier is too low for the theory, or from a molecule that the method binds by under 3kT. They haven't been checked against measurements, and aren't rates of growth or etching.", "tables": [{"of": "From the surface before the step over the saddle.", "rates": [{"celsius": 100, "log10_per_second": {"r²SCAN+rVV10": -9.2, "HSE06-D3(BJ)": -10.4, "rev-vdW-DF2": -9.4, "RPBE": -10.9, "ωB97M-V": -12.4}, "spread_in_decades": 3.2}, {"celsius": 200, "log10_per_second": {"r²SCAN+rVV10": -4.6, "HSE06-D3(BJ)": -5.6, "rev-vdW-DF2": -4.8, "RPBE": -6.0, "ωB97M-V": -7.2}, "spread_in_decades": 2.6}, {"celsius": 300, "log10_per_second": {"r²SCAN+rVV10": -1.6, "HSE06-D3(BJ)": -2.5, "rev-vdW-DF2": -1.8, "RPBE": -2.8, "ωB97M-V": -3.7}, "spread_in_decades": 2.1}, {"celsius": 400, "log10_per_second": {"r²SCAN+rVV10": 0.4, "HSE06-D3(BJ)": -0.2, "rev-vdW-DF2": 0.3, "RPBE": -0.5, "ωB97M-V": -1.3}, "spread_in_decades": 1.7}]}, {"of": "Backwards from the path's end over the saddle. The molecule can desorb instead, so this doesn't rank gases by how readily they react.", "rates": [{"celsius": 100, "log10_per_second": {"r²SCAN+rVV10": 1.3, "HSE06-D3(BJ)": 1.1, "rev-vdW-DF2": 1.6, "RPBE": null, "ωB97M-V": 0.3}, "spread_in_decades": 1.3}, {"celsius": 200, "log10_per_second": {"r²SCAN+rVV10": 3.6, "HSE06-D3(BJ)": 3.4, "rev-vdW-DF2": 3.7, "RPBE": null, "ωB97M-V": 2.8}, "spread_in_decades": 0.9}, {"celsius": 300, "log10_per_second": {"r²SCAN+rVV10": 5.0, "HSE06-D3(BJ)": 4.9, "rev-vdW-DF2": 5.2, "RPBE": null, "ωB97M-V": 4.4}, "spread_in_decades": 0.8}, {"celsius": 400, "log10_per_second": {"r²SCAN+rVV10": 6.1, "HSE06-D3(BJ)": 6.0, "rev-vdW-DF2": 6.2, "RPBE": null, "ωB97M-V": 5.5}, "spread_in_decades": 0.7}]}]}, "states": {"about": "All of these are r²SCAN+rVV10's, unless a key names another method. An atom's number is its place in the cell, and a bonded neighbour is any atom within about 1.3 times the sum of the covalent radii, which at a saddle can be a mere contact. Energies count from the surface before the step, with any arriving gas far away. An imaginary wavenumber is from DFT's curvature along a direction that the optimiser's model gave, so its size is a lower limit. A slab's gap and edges are those of the whole thin slab at its k-points, surface states and underside included, so they aren't the material's own. Where a molecule has no bound empty level, its LUMO is a state of its box. The dipole is the whole cell's, and is positive where its positive end is on top.", "in_order": [{"state": "the surface before the step", "is": "a minimum", "energy_eV": 0.0, "lengths_Å": {"H123–C128": 2.95, "O120–H123": 0.96, "Zn126–C128": 1.94}, "bonded_neighbours_Å": {"O120": "H123 0.96, Zn126 2.09, Hf97 2.09", "H123": "O120 0.96", "Zn126": "O115 1.88, O120 2.09, C128 1.94", "C128": "H133 1.09, H132 1.09, C127 1.54, Zn126 1.94"}, "bader_charges_e": {"O120": -1.25, "H123": 0.57, "Zn126": 1.04, "C128": -0.28}, "gap_eV": {"r²SCAN+rVV10": 3.94, "HSE06-D3(BJ)": 4.87}, "band_edges_from_the_vacuum_eV": {"r²SCAN+rVV10": {"highest_filled": -6.0, "lowest_empty": -2.06}, "HSE06-D3(BJ)": {"highest_filled": -6.56, "lowest_empty": -1.69}}, "dipole_e_Å": 0.09}, {"state": "the path's start", "is": "a minimum", "energy_eV": 0.0, "lengths_Å": {"H123–C128": 2.94, "O120–H123": 0.96, "Zn126–C128": 1.94}}, {"state": "the saddle", "is": "a saddle", "energy_eV": 1.72, "lengths_Å": {"H123–C128": 1.38, "O120–H123": 1.32, "Zn126–C128": 2.15}, "angles_deg": {"O120–H123–C128": 166, "Zn126–C128–H123": 55}, "imaginary_wavenumber_per_cm": 1393, "bonded_neighbours_Å": {"O120": "Hf97 1.95, Zn126 2.02", "H123": "C128 1.38, Zn126 1.76", "Zn126": "H123 1.76, O115 1.88, O120 2.02, O112 2.19, C128 2.15", "C128": "H132 1.09, H133 1.10, H123 1.38, C127 1.53, Zn126 2.15"}, "bader_charges_e": {"O120": -1.25, "H123": 0.41, "Zn126": 1.23, "C128": -0.37}, "gap_eV": {"r²SCAN+rVV10": 3.9, "HSE06-D3(BJ)": 4.88}, "dipole_e_Å": 0.24, "other_bonds_since_the_reactants": "O112–Zn126 formed"}, {"state": "the path's end", "is": "a minimum", "energy_eV": 0.8, "lengths_Å": {"H123–C128": 1.1, "O120–H123": 2.86, "Zn126–C128": 2.54}, "bonded_neighbours_Å": {"O120": "Zn126 1.83, Hf97 1.92", "H123": "C128 1.10", "Zn126": "O120 1.83, O115 1.93, O112 2.07", "C128": "H132 1.09, H133 1.10, H123 1.10, C127 1.52"}, "bader_charges_e": {"O120": -1.23, "H123": -0.02, "Zn126": 1.26, "C128": 0.0}, "gap_eV": {"r²SCAN+rVV10": 4.03, "HSE06-D3(BJ)": 5.14}, "dipole_e_Å": 0.35, "other_bonds_since_the_reactants": "O112–Zn126 formed, and Hf106–O112 parted"}, {"state": "the surface after the step", "is": "a minimum", "bonded_neighbours_Å": {"O120": "Zn126 1.81, Hf97 1.93", "Zn126": "O120 1.81, O115 1.92, O112 2.01"}, "bader_charges_e": {"O120": -1.21, "Zn126": 1.25}, "gap_eV": {"r²SCAN+rVV10": 3.79, "HSE06-D3(BJ)": 4.84}, "band_edges_from_the_vacuum_eV": {"r²SCAN+rVV10": {"highest_filled": -6.15, "lowest_empty": -2.36}, "HSE06-D3(BJ)": {"highest_filled": -6.86, "lowest_empty": -2.02}}, "dipole_e_Å": 0.04, "other_bonds_since_the_reactants": "O112–Zn126 formed, and Hf106–O112 parted"}, {"state": "the leaving gas", "is": "a molecule of C₂H₆", "lengths_Å": {"H123–C128": 1.09}, "bonded_neighbours_Å": {"H123": "C128 1.09", "C128": "H123 1.09, H132 1.09, H133 1.09, C127 1.52"}, "bader_charges_e": {"H123": -0.02, "C128": 0.06}, "homo_lumo_gap_eV": {"r²SCAN+rVV10": 8.37, "HSE06-D3(BJ)": 8.77}}]}, "structures": {"about": "Positions in Å of the reacting groups and the atoms that hold them, with the vacuum along +z. The slab is periodic in its plane, so two bonded atoms may be printed a cell apart. The minima and saddles are r²SCAN+rVV10's.", "the path's start": "Hf97 8.26 9.31 14.77; O112 9.50 5.35 15.58; O115 6.68 6.34 16.07; O120 8.02 8.90 16.81; H123 8.80 9.16 17.31; Zn126 7.93 6.88 17.37; C127 10.69 6.84 18.23; C128 9.26 6.64 18.76; H129 10.82 7.79 17.70; H130 11.43 6.84 19.03; H131 10.99 6.03 17.56; H132 9.05 7.38 19.55; H133 9.17 5.66 19.23", "the saddle": "Hf97 8.26 9.30 14.88; O112 9.39 5.53 15.75; O115 6.64 6.29 16.08; O120 8.17 8.88 16.78; H123 8.94 8.30 17.68; Zn126 8.18 6.87 16.98; C127 11.04 7.23 18.11; C128 9.58 7.41 18.52; H129 11.42 8.10 17.58; H130 11.69 7.05 18.97; H131 11.18 6.35 17.47; H132 9.47 8.16 19.31; H133 9.19 6.50 19.01", "the path's end": "Hf97 8.24 9.29 14.91; O112 9.35 5.67 15.83; O115 6.60 6.29 16.08; O120 8.16 8.83 16.77; H123 9.06 7.07 18.84; Zn126 8.19 7.00 16.90; C127 10.35 5.33 19.04; C128 8.98 5.99 19.09; H129 11.04 5.81 19.74; H130 10.28 4.27 19.31; H131 10.80 5.39 18.05; H132 8.52 5.97 20.08; H133 8.27 5.47 18.43"}, "run_times": ["search for the lowest product with the learned potential PET-MAD and D3(BJ), 2 runs (133 to 141 atoms): 222 to 431 s each on 16 vCPUs (AMD EPYC, Intel Xeon).", "first guesses at the step's saddles with the learned potential PET-MAD and D3(BJ), 2 runs (133 to 141 atoms): 565 to 645 s each on 16 vCPUs (AMD EPYC).", "relaxations with a learned potential, and not DFT, 2 runs (125 to 133 atoms): 8 to 55 s each on one shared H100.", "checks of the proposed structures with the learned potential PET-MAD and D3(BJ), 3 runs (133 to 141 atoms): 43 to 159 s each on 8 vCPUs (AMD EPYC, Intel Xeon).", "r²SCAN+rVV10 relaxation in our DFT code, with the learned potential PET-MAD choosing the steps, 9 runs (125 to 133 atoms): 44 to 178 s each on 16 vCPUs (AMD EPYC, Intel Xeon).", "r²SCAN+rVV10 single point in our DFT code, with a search for lower electronic states, 13 runs (125 to 133 atoms): 99 to 1,190 s each on 16 vCPUs (AMD EPYC, AMD EPYC 9755, Intel Xeon).", "r²SCAN+rVV10 relaxation of a molecule in our DFT code, with the learned potential PET-MAD choosing the steps, 3 runs (8 to 15 atoms): 18 to 30 s each on 8 vCPUs (AMD EPYC).", "r²SCAN+rVV10 single point of a molecule in our DFT code, with a search for lower electronic states, 3 runs (8 to 15 atoms): 19 to 37 s each on 8 vCPUs (AMD EPYC).", "search for the step's paths with the learned potential PET-MAD and D3(BJ) (133 atoms): 3,593 s on 16 vCPUs (AMD EPYC).", "searches for saddles and their ends with a learned potential, and not DFT, 3 runs (133 atoms): 17 to 97 s each on one shared H100.", "turning groups about their bonds, with no energies: 3 s on 4 vCPUs (AMD EPYC).", "r²SCAN+rVV10 search for saddles and their ends in our DFT code, with the learned potential PET-MAD choosing the steps (133 atoms): 1,300 s on 16 vCPUs (AMD EPYC).", "rev-vdW-DF2 single point in our DFT code, with a search for lower electronic states, 2 runs (125 to 133 atoms): 89 to 91 s each on 16 vCPUs (AMD EPYC).", "RPBE single point in our DFT code, with a search for lower electronic states, 2 runs (125 to 133 atoms): 54 to 103 s each on 16 vCPUs (AMD EPYC, Intel Xeon).", "HSE06-D3(BJ) single point in our DFT code, with a search for lower electronic states, 2 runs (125 to 133 atoms): 21 to 22 s each on one H100.", "ωB97M-V single point in our DFT code, with a search for lower electronic states, 2 runs (125 to 133 atoms): 56 to 61 s each on one H100.", "rev-vdW-DF2 single point of a molecule in our DFT code, with a search for lower electronic states (8 atoms): 17 s on 8 vCPUs (AMD EPYC).", "RPBE single point of a molecule in our DFT code, with a search for lower electronic states (8 atoms): 8 s on 8 vCPUs (AMD EPYC).", "HSE06-D3(BJ) single point of a molecule in our DFT code, with a search for lower electronic states (8 atoms): 16 s on 8 vCPUs (AMD EPYC).", "ωB97M-V single point of a molecule in our DFT code, with a search for lower electronic states (8 atoms): 43 s on 8 vCPUs (AMD EPYC).", "rev-vdW-DF2 single points on 3 structures in our DFT code, with a search for lower electronic states (133 atoms): 413 s on 16 vCPUs (Intel Xeon).", "RPBE single points on 3 structures in our DFT code, with a search for lower electronic states (133 atoms): 266 s on 16 vCPUs (Intel Xeon).", "HSE06-D3(BJ) single points on 3 structures in our DFT code, with a search for lower electronic states (133 atoms): 71 s on one H100.", "ωB97M-V single points on 3 structures in our DFT code, with a search for lower electronic states (133 atoms): 194 s on one H100.", "r²SCAN+rVV10 force constants by finite differences in our DFT code, 4 runs (125 to 133 atoms): 235 to 1,453 s each on 16 vCPUs (AMD EPYC, Intel Xeon, Intel Xeon 6975P-C).", "r²SCAN+rVV10 force constants by finite differences in our DFT code (8 atoms): 119 s on 8 vCPUs (AMD EPYC)."]}